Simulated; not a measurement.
{"formula": "GaTe", "space_group": "R-3m", "property": "Seebeck coefficient against doping and temperature", "of": {"carriers": "electrons"}, "method": {"name": "Boltzmann equation at a constant relaxation time, on HSE06's bands with spin–orbit coupling, as our own script fitted them to its levels and r²SCAN's", "program": "The DFT code and BoltzTraP2 26.3.1", "known_error": "In our tests on 16 doped crystals with gaps under 1 eV in r²SCAN, it missed 66 measured coefficients by 20 μV/K in the median, and nine in ten by under 70. Our checks add no k-points between the lines that a note describes, so a value can occasionally be off by several times what they show, above all where many bands cross near an edge, as in a supercell."}, "notes": ["Each mass is that of one parabolic band with as many electrons and the same conductivity or Seebeck coefficient. Those are of the electrons alone, and count the undoped crystal's own among them.", "The values without an axis are for grains of all orientations side by side.", "While one sign of carrier conducts, the coefficient depends on how the relaxation time changes with energy, and not on its length. The second set of values has scattering in proportion to the density of states, which in doped crystals missed measurements by more, nearly always falling short, and sometimes had the wrong sign.", "The highest power factor is sought among the dopings of 10¹⁷ to 10²¹ per cm³ that give the coefficient the carriers' own sign, and leave the Fermi level within 0.5 eV of the gap.", "Doping only moves the Fermi level in the static crystal's bands, which is crude at 10²¹ per cm³. Phonon drag and polarons are left out, and whether the crystal can be so doped or so heated isn't calculated."], "caution": "Some of these results are doubtful; see the notes after them.", "values": {"net_doping_per_cm3": [1e+18, 1e+19, 1e+20, 1e+21], "seebeck_coefficient_microvolt_per_K": {"300 K": [-418, -227, -76, null], "600 K": [-508, -313, -136, null], "900 K": [-414, -364, -181, null]}, "seebeck_coefficient_with_scattering_by_density_of_states_microvolt_per_K": {"300 K": [-373, -184, -48, null], "600 K": [-458, -265, -95, null], "900 K": [-270, -310, -131, null]}, "seebeck_coefficient_by_axis_microvolt_per_K": {"a": {"300 K": [-419, -227, -77, null], "600 K": [-510, -314, -137, null], "900 K": [-486, -367, -183, null]}, "c": {"300 K": [-418, -226, -75, null], "600 K": [-505, -311, -133, null], "900 K": [-282, -358, -176, null]}}, "conductivity_over_relaxation_time_1e18_per_ohm_m_s": {"300 K": [0.11, 1.1, 11, null], "600 K": [0.11, 1.1, 10, null], "900 K": [0.14, 1.0, 10, null]}, "conductivity_over_relaxation_time_by_axis_1e18_per_ohm_m_s": {"a": {"300 K": [0.12, 1.2, 11, null], "600 K": [0.11, 1.1, 11, null], "900 K": [0.13, 1.1, 10, null]}, "c": {"300 K": [0.11, 1.1, 10, null], "600 K": [0.1, 1.0, 9.6, null], "900 K": [0.14, 0.96, 9.1, null]}}, "undoped_seebeck_coefficient_microvolt_per_K": {"300 K": null, "600 K": -70, "900 K": -79}, "undoped_seebeck_coefficient_with_scattering_by_density_of_states_microvolt_per_K": {"300 K": 538, "600 K": 213, "900 K": 113}, "undoped_seebeck_coefficient_by_axis_microvolt_per_K": {"a": {"300 K": -586, "600 K": -376, "900 K": -296}, "c": {"300 K": 499, "600 K": 239, "900 K": 154}}, "undoped_conductivity_over_relaxation_time_1e18_per_ohm_m_s": {"300 K": 2.2e-06, "600 K": 0.0051, "900 K": 0.087}, "undoped_conductivity_over_relaxation_time_by_axis_1e18_per_ohm_m_s": {"a": {"300 K": 1.6e-06, "600 K": 0.0038, "900 K": 0.068}, "c": {"300 K": 3.4e-06, "600 K": 0.0076, "900 K": 0.13}}, "undoped_carriers_of_each_sign_per_cm3": {"300 K": 9600000000000.0, "600 K": 2.4e+16, "900 K": 4.5e+17}, "fermi_level_above_the_conduction_band_bottom_eV": {"300 K": [-0.06, 0.01, 0.13, null], "600 K": [-0.18, -0.05, 0.11, null], "900 K": [-0.3, -0.13, 0.08, null]}, "conductivity_mass_in_electron_masses": {"300 K": [0.25, 0.25, 0.26, null], "600 K": [0.26, 0.26, 0.27, null], "900 K": [0.27, 0.27, 0.28, null]}, "seebeck_mass_in_electron_masses": {"300 K": [0.56, 0.56, 0.57, null], "600 K": [0.56, 0.57, 0.57, null], "900 K": [0.57, 0.57, 0.58, null]}, "highest_power_factor_over_relaxation_time_1e10_W_per_m_K2_s": {"300 K": 7.1, "600 K": 19, "900 K": 34}, "doping_at_that_power_factor_per_cm3": {"300 K": 4e+19, "600 K": 1e+20, "900 K": 2e+20}, "seebeck_coefficient_at_that_power_factor_microvolt_per_K": {"300 K": -134, "600 K": -134, "900 K": -136}, "gap_of_these_bands_eV": 0.69}, "structure": {"cell": {"a": 4.083, "c": 25.264}, "sites": [["Ga", "6c", 0, 0, 0.0478], ["Te", "6c", 0, 0, 0.2361]], "relaxed_in": "r²SCAN+rVV10", "starting_structure": "a guess, made by putting other elements into another crystal's structure, and relaxing or resizing it with learned potentials"}, "ground_state": {"method": "r²SCAN+rVV10", "program": "dft", "energy_above_hull_meV_per_atom": 6, "magnetic_order": "none"}, "notes_on_the_results": {"notes": ["The bands are r²SCAN's, corrected by a fit to HSE06's own levels at 58 k-points. Near the edges the fit misses a point that is left out of it by about 1 meV, on average.", "The bands have a gap of 0.69 eV, against a gap of 0.35 eV in r²SCAN with spin–orbit coupling.", "Within 0.3 eV of their bottom, the conduction bands have minima at the zone-boundary point k = (0.5, 0, 0.5) (3 valleys). Here k is in the reciprocal axes of the conventional cell. Valleys with a barrier of under 15 meV between them count as one. Where two bands cross, the interpolation can make the crossing look like a valley.", "The sums count the calculated bands' states within 1.2 eV of the band edges, with BoltzTraP2's limit on the Fermi function's argument (fd._FD_XMAX) set to 60. For the second set, our script finds the mean squared velocity at each energy in bins of 0.005 meV, on up to eight randomly shifted k-meshes.", "BoltzTraP2 interpolated the bands from 852 k-points that symmetry leaves distinct, and misses further points near the edges by about 1 meV. The crystal's lattice planes lie up to 8.4 Å apart, so each k-point near a band edge was put on a line of 16 across the zone, at right angles to those planes. As a check, the sums were repeated with lines of half as many, and with a Fourier series that is smoother from one line to the next, each time with other random shifts. That changes the given tables of Seebeck coefficients and conductivities by 3% or less, with a coefficient's size taken as at least 86 μV/K and at most 500. Any that it changes by over 5%, or doesn't give, is null, as is an axis's coefficient wherever its conductivity is. So is any mass or power factor that rests on one, or itself changes by over 10%, or whose best doping isn't settled.", "The undoped crystal's own electrons and holes change the coefficient by 10 μV/K or more up to 10¹⁸ per cm³ at 900 K, and the second set's often at heavier doping and lower temperature too. Those values hang on the gap, and on giving electrons and holes the same relaxation time.", "The undoped values hang on the gap, and the coefficient above all on the assumption that electrons and holes have the same relaxation time. At 600 and 900 K the two sets disagree even in its sign, so the bands alone don't settle it. At 300 and 600 K they hold only for a perfect crystal, since a real one's defects can outnumber so few carriers.", "A Seebeck coefficient is also null where the Fermi level would lie over 0.5 eV beyond the gap, which wasn't calculated.", "The remaining notes are on the crystal's structure and ground state.", "The crystal lies 6 meV per atom above another structure of this formula, a measured one (COD 2107252) in space group C2/m.", "In r²SCAN+rVV10, a gap as narrow as this crystal's is often half the real one, or less."]}, "run_times": {"this_property": ["r²SCAN single point, 2 runs (4 atoms): 5 s (100 k-points) and 6 s (392 k-points) on 4 vCPUs (AMD EPYC).", "r²SCAN single point with band energies, 2 runs (4 atoms, 242 k-points): 6 s (bands at 34 k-points) and 23 s (bands at 150 k-points) on 4 vCPUs (AMD EPYC).", "r²SCAN+SOC single point with band energies, 2 runs (4 atoms, 196 k-points): 7 s (bands at 10 k-points) and 11 s (bands at 48 k-points) on 4 vCPUs (AMD EPYC).", "r²SCAN+SOC single point with band energies, 2 runs (4 atoms, 196 k-points): 7 s (bands at 69 k-points) and 7 s (bands at 72 k-points) on 16 vCPUs.", "Gaussian-process model of a hybrid's correction to the bands, 3 runs: 1 to 2 s each on 4 vCPUs (Intel Xeon), summing to 4 s.", "HSE06+SOC single point with band energies, 2 runs (4 atoms, 50 k-points, light settings): 42 s (bands at 20 k-points) and 50 s (bands at 28 k-points) on 16 vCPUs (AMD EPYC).", "r²SCAN+SOC single point with band energies, 4 runs (4 atoms, 196 k-points): from 35 s to 48 s (both of those: bands at 176 k-points) on 16 vCPUs (Intel Xeon), summing to 2.7 min.", "BoltzTraP2, band interpolation and Boltzmann transport, 3 runs (4 atoms, 4 bands): from 8 s (444 irreducible k-points) to 12 s (852 irreducible k-points) on 4 vCPUs (AMD EPYC), summing to 29 s.", "BoltzTraP2, band interpolation and search for valleys (4 atoms, 4 bands, 153 irreducible k-points): 3 s on 4 vCPUs (AMD EPYC).", "Together these used 77 vCPU-minutes."]}}